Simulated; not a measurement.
{"formula": "GdRh2Si2", "space_group": "I4/mmm", "property": "relaxed structure and ground state", "method": {"name": "r²SCAN+rVV10", "program": "dft", "in_general": "The crystal is relaxed with density functional theory in a plane-wave PAW code, using r²SCAN+rVV10, with spin. That is r²SCAN, a meta-GGA functional, with the nonlocal rVV10 term for dispersion forces. DFT starts from a learned potential's guess (PET-MAD or PET-OMat) where that lies near the starting structure, and from the starting structure too where the guess goes far. A few collinear magnetic orders are tried wherever a moment survives, and the relaxation keeps the starting symmetry unless such an order lowers it. All this is at 0 K, for perfectly ordered crystals, without zero-point energy, spin–orbit coupling or a Hubbard U."}, "structure": {"cell": {"a": 4.037, "c": 9.993}, "sites": [["Gd", "2a", 0, 0, 0], ["Rh", "4d", 0, 0.5, 0.25], ["Si", "4e", 0, 0, 0.3769]], "relaxed_in": "r²SCAN+rVV10", "starting_structure": "a calculated one from the Materials Project", "before_relaxation": {"space_group": "I4/mmm", "cell": {"a": 4.054, "c": 10.013}, "sites": [["Gd", "2a", 0, 0, 0], ["Rh", "4d", 0, 0.5, 0.25], ["Si", "4e", 0, 0, 0.3769]]}}, "values": {"volume_Å3_per_atom": 16.29, "density_g_per_cm3": 8.55, "formation_energy_eV_per_atom": -1.176, "cohesive_energy_eV_per_atom": 6.29, "band_gap_eV": 0.0, "magnetic_order": "antiferromagnetic", "net_spin_moment_μB_per_formula_unit": 0.0, "largest_atomic_spin_moment_μB": 7.14}, "notes_on_the_results": {"notes": ["Relaxed GdRh₂Si₂: space group I4/mmm, 5 atoms in the primitive cell, 16.29 Å³ per atom, 8.55 g/cm³", "Neighbours: Gd has 8 Si at 3.11 Å and 8 Rh at 3.21 Å. Rh has 4 Si at 2.38 Å, 4 Rh at 2.85 Å and 4 Gd at 3.21 Å. Si has 4 Rh at 2.38 Å, 1 Si at 2.46 Å and 4 Gd at 3.11 Å.", "Formation energy: −1.176 eV per atom, from ferromagnetic hcp Gd (space group P6_3/mmc), fcc Rh (space group Fm-3m) and Si (space group Fd-3m).", "Magnetism: antiferromagnetic, with no net moment. Spins are parallel out to 5.71 Å, and opposed in all of the Gd–Gd pairs at 5.75 Å and in none at 8.07 Å. The spins form alternating (001) layers, 5.0 Å apart. The moments within atomic spheres, whose radii are about 0.4 of each atom's shortest bond and so grow with it, are Gd ±7.14 μB.", "This is the lowest state found from four collinear starts. On the structure relaxed from parallel spins, rougher runs with fewer k-points give the states these energies in meV per Gd, by the share of Gd–Gd pairs that are opposed: this order (none at 4.04 Å, none at 5.71 Å and all at 5.75 Å), −39; all at 4.04 Å, none at 5.71 Å and half at 5.75 Å, −22; parallel, 0; half at 4.04 Å, all at 5.71 Å and half at 5.75 Å, +3.2. With each relaxed and with the full k-points, this state lies 34 meV per Gd below parallel spins.", "Band gap (r²SCAN+rVV10): none, so it is a metal. The density of states at the Fermi level, averaged over about 0.1 eV, is 0.24 per eV per atom."]}, "run_times": {"this_calculation": ["r²SCAN+rVV10 single point, 7 runs (spin-polarised): from 5 s (5 atoms, 128 k-points) to 11 s (5 atoms, 1,125 k-points) on 4 vCPUs (AMD EPYC), summing to 52 s.", "r²SCAN+rVV10 single point, 2 runs (10 atoms, spin-polarised): 15 s (288 k-points, light settings) and 15 s (576 k-points) on 16 vCPUs.", "r²SCAN+rVV10 relaxation, 2 runs (spin-polarised): 12 s (5 atoms, 512 k-points, 5 steps) and 12 s (10 atoms, 576 k-points, 4 steps) on 16 vCPUs.", "r²SCAN+rVV10 single point with band energies (10 atoms, 576 k-points, bands at 148 k-points, spin-polarised): 35 s on 16 vCPUs (Intel Xeon).", "Together these used 27 vCPU-minutes."]}}